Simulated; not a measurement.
{"formula": "Sr2MgIrO6", "space_group": "Fm-3m", "property": "refractive index and optical absorption", "method": {"name": "r²SCAN by independent particles, moved to HSE06's gap, without excitons, local fields, phonons or spin–orbit coupling", "program": "dft", "known_error": "We have no test on magnets, and in our tests on 54 other crystals with direct gaps over 1.2 eV, it missed the refractive index measured below the gap by 3% on average."}, "notes": ["Spin–orbit coupling, which is left out, may change the gap and this spectrum.", "The onsets share the error of HSE06's gap. In our one test on a magnet of a 4d or 5d metal HSE06's gap was about 2 eV wider than the measured one, and in 44 magnetic insulators of 3d metals it missed by 0.7 eV on average.", "The remaining notes are on the crystal's structure and ground state.", "The magnetic orders were compared without spin–orbit coupling, which is strong on Ir, and can change which is lowest.", "r²SCAN can choose the wrong magnetic order, or give one to a crystal that really has none."], "caution": "Some of these results are doubtful; see the notes after them.", "values": {"refractive_index_at_long_wavelengths": 2.49, "electronic_permittivity": 6.18, "refractive_index_at_589_nm": 3.32, "abbe_number": null, "onset_of_direct_absorption_at_1_per_μm_eV": 2.17, "onset_above_band_gap_eV": 0.79, "onset_of_direct_absorption_at_10_per_μm_eV": 2.27, "direct_absorption_at_589_nm_per_μm": 0.8, "efficiency_of_an_ideal_solar_cell_0.5_μm_thick_by_direct_absorption_percent": 14.5}, "structure": {"cell": {"a": 7.889}, "sites": [["Sr", "8c", 0.25, 0.25, 0.25], ["Mg", "4a", 0, 0, 0], ["Ir", "4b", 0.5, 0.5, 0.5], ["O", "24e", 0.257, 0, 0]], "relaxed_in": "r²SCAN", "starting_structure": "a calculated one from the Materials Project"}, "ground_state": {"method": "r²SCAN", "program": "dft", "energy_above_hull_meV_per_atom": 0, "magnetic_order": "antiferromagnetic"}, "notes_on_the_results": {"notes": ["Every transition is moved up by 1.14 eV, which makes the least direct gap 1.66 eV, as in HSE06. The band gap in HSE06 is 1.38 eV, and without phonons nothing is absorbed between the two.", "The transition across r²SCAN's least direct gap is weak: its Kane energy 2|p|²/m is 0.01 eV, as a mean over polarisations. That is summed over the 2 transitions within about 0.03 eV of the lowest. The first transition at that point whose mean Kane energy is 1 eV or more lies 1.20 eV higher.", "Direct absorption that is under 1 per μm, but can still matter in a thick piece, begins at the least direct gap of 1.66 eV.", "The polarisations' onsets lie close together: their spread, from where one reaches 1 per μm to where all do, is 0.05 eV.", "Up to 9 eV, the mean ε₂, smoothed, has peaks of 13 at 2.4 eV, 7.8 at 3.6 eV, 0.71 at 5.6 eV and 4.4 at 8.0 eV.", "Light of 589 nm lies above the direct gap, so the index there is the real part of a complex one, which we haven't tested and which can change fast with the wavelength. The mean index doesn't rise from 656 nm to 486, where it is 2.98 and 2.11, so it has no Abbe number.", "Sunlight (AM1.5G) offers 33.5 mA/cm² above the band gap of 1.38 eV, of which a film 500 nm thick on a mirror, with no reflection at its front, absorbs 14.8. With only the radiative loss of a perfect absorber with that gap, a film's efficiency would be 14.5%. That is as uncertain as the absorption near the edge.", "The shift exceeds the gap that it corrects, so the strength of the absorption near the edge is uncertain. Where that absorption is strong, the index is uncertain too, even at long wavelengths. In a magnet one shift for all transitions is crude, and those within an ion's own shell, which colour many such crystals, are missing. Its magnetic order, with its orbitals, has less symmetry than the given structure, and so adds to any difference between polarisations. Domains, or warmth, would average that part out. If p, d or f levels of Ir form a band edge, spin–orbit coupling mixes them, which can brighten a weak or forbidden transition, though not one that parity forbids.", "The order of its spins splits polarisations that the given structure makes alike, so the spread of the onsets is unsure, and the birefringence may owe something to that order.", "HSE06 can hold up moments and open a false gap in a compound of a 4d or 5d metal that is really a metal, as many ruthenates and molybdates are.", "The remaining notes are on the crystal's structure and ground state.", "Without a U, the gap in r²SCAN of a compound with moments on an open d shell can be several times too narrow."]}, "run_times": {"this_property": ["HSE06 single point (20 atoms, 32 k-points, spin-polarised): 44 s on 16 vCPUs (AMD EPYC).", "r²SCAN single point with independent-particle optics (20 atoms, 150 k-points, 86 empty bands, spin-polarised): 29 min on 4 vCPUs (Intel Xeon).", "r²SCAN single point with independent-particle optics (20 atoms, 150 k-points, 1 k-point for the optics, 56 empty bands, spin-polarised): 31 s on 16 vCPUs (AMD EPYC).", "Together these used 2.2 vCPU-hours."]}}